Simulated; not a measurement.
{"formula": "CaAl4O7", "space_group": "C2/c", "property": "an error bar on a formation energy", "method": {"name": "BEEF-vdW's ensemble, starting from the crystal as relaxed in r²SCAN", "program": "VASP 6.6.1", "settings": {"compare": "elements"}, "run_in": "BEEF-vdW", "as_run": ["Energies in BEEF-vdW, by VASP. Each spread is one standard deviation over its ensemble of functionals, with the structures and densities held.", "The crystal was relaxed again in BEEF-vdW, and its volume grew by 3.6%."], "by_quantity": ["formation energy: BEEF-vdW, with its ensemble's spread"], "in_general": "The crystal, its elements and competing phases are relaxed in BEEF-vdW, which has an ensemble of variants (Wellendorff et al., 2012). All variants are GGAs with the same dispersion, so their spread misses shared errors. Of our 124 nonmagnetic compounds, 65% had a measured enthalpy within one spread. BEEF-vdW's formation enthalpies averaged 0.18 eV per atom too shallow for insulators, 0.12 for carbides, nitrides and borides, and about right for intermetallics. VASP gives the energies, their parts, forces and stresses, and ASE makes the ensemble's members from the parts. Our own scripts step the structures to their minima, take differences between phases, and work out the members' spread and shares."}, "notes": ["Energies in BEEF-vdW, by VASP. Each spread is one standard deviation over its ensemble of functionals, with the structures and densities held.", "It wasn't set against any competing phase."], "values": {"formation_energy_in_BEEF-vdW_in_eV_per_atom": -3.103, "spread_of_the_formation_energy_over_BEEF-vdW's_ensemble_in_eV_per_atom": 0.369}, "structure": {"cell": {"a": 12.855, "b": 8.876, "c": 5.449, "beta": 106.51}, "sites": [["Ca", "4e", 0, 0.1937, 0.25], ["Al", "8f", 0.1204, 0.4405, 0.7442], ["Al", "8f", 0.1632, 0.0861, 0.8038], ["O", "4e", 0, 0.4681, 0.25], ["O", "8f", 0.1152, 0.0532, 0.0689], ["O", "8f", 0.1185, 0.2549, 0.6489], ["O", "8f", 0.1929, 0.4436, 0.0808]], "relaxed_in": "r²SCAN", "starting_structure": "a measured one from the Crystallography Open Database"}, "notes_on_the_results": {"notes": ["The crystal was relaxed again in BEEF-vdW, and its volume grew by 3.6%.", "Formation energy: −3.103 eV per atom, with a spread of 0.369, from fcc Ca (space group Fm-3m), fcc Al (space group Fm-3m) and O₂ molecules."], "on_the_method": {"uncertainty_of_the_calculation": {"formation energy": "0.37 eV per atom"}}}, "run_times": {"this_calculation": ["VASP, BEEF-vdW single point, 2 runs (24 atoms): 22 s (24 k-points, light settings) and 2.1 min (75 k-points) on 32 vCPUs.", "The learned potential PET-OMat, finite-difference Hessian to precondition DFT's relaxation (24 atoms): 18 s on 4 vCPUs (AMD EPYC).", "VASP, BEEF-vdW relaxation (24 atoms, 24 k-points, 4 steps): 3.5 min on 32 vCPUs (AMD EPYC).", "VASP, BEEF-vdW single point with its error ensemble (24 atoms, 75 k-points): 2.0 min on 32 vCPUs (AMD EPYC).", "VASP, BEEF-vdW single point with its error ensemble, 3 runs: from 15 s (1 atom, 14×14×14 k-mesh) to 4.4 min (2 atoms, 1 k-point, spin-polarised) on 16 vCPUs (AMD EPYC), summing to 4.9 min.", "Together these used 5.6 vCPU-hours."]}}